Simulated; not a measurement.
{"formula": "SrNiCuAl5", "space_group": "Imm2", "property": "relaxed structure and formation energy", "method": {"name": "r²SCAN", "program": "dft", "known_error": "On alloys and other crystals with few anions or none in our tests, it missed measured formation enthalpies by 0.05 eV per atom and volumes by 1.5% on average. Its competing phases and elements may have used one too. Put on one zero, their energies agreed within 0.13 meV per atom in nine of ten, but about one magnetic run in fifty ended in another state."}, "notes": ["A learned potential took the relaxation's first steps, and DFT finished it. No distortion of lower symmetry was looked for, except any that an order of spins or orbitals brings, so the crystal may be unstable against one.", "The hull is built from a list of measured and predicted phases of these elements, in the same method. Most of those were relaxed by a learned potential and then loosely by DFT, which in a few left the potential's cell as it was.", "In our tests the cohesive energies of 22 transition metals missed by 0.4 eV per atom on average, and a compound carries its elements' errors in proportion.", "The states at the Fermi level are averaged over about 0.1 eV.", "A label such as Al1 counts that element's sites, in the structure's order.", "Our list of phases has no other structure of this formula, so none was compared."], "values": {"formation_energy_eV_per_atom": -0.423, "energy_above_hull_meV_per_atom": 0, "cohesive_energy_eV_per_atom": 3.96, "band_gap_eV": 0.0, "states_at_fermi_level_per_eV_per_atom": 0.26, "unenhanced_sommerfeld_coefficient_mJ_per_K2_per_mol_of_atoms": 0.62, "density_g_per_cm3": 4.07, "volume_Å3_per_atom": 17.57, "magnetic_order": "none", "dimensions_of_bonding": 3, "is_polar": true, "nearest_neighbours_Å": {"Ni–Al": 2.28, "Cu–Al": 2.36, "Sr–Cu": 3.23}, "neighbours": {"Sr": "2 Cu at 3.23 Å, 2 Ni at 3.28 Å, 14 Al at 3.37 to 3.60 Å and 2 Sr at 4.01 Å", "Ni": "7 Al (1 at 2.28, 2 at 2.45 and 4 at 2.50 Å) and 2 Sr at 3.28 Å", "Cu": "7 Al (1 at 2.36, 2 at 2.47 and 4 at 2.55 Å) and 2 Sr at 3.23 Å", "Al1": "1 Ni at 2.28 Å, 1 Cu at 2.36 Å (Ni–Al–Cu 180°), 8 Al (4 at 2.86 and 4 at 2.89 Å) and 2 Sr at 3.59 Å", "Al2": "1 Cu at 2.47 Å, 2 Ni at 2.50 Å, 6 Al at 2.62 to 3.13 Å and 3 Sr (2 at 3.42 and 1 at 3.57 Å)", "Al3": "1 Ni at 2.45 Å, 2 Cu at 2.55 Å, 6 Al at 2.75 to 3.13 Å and 3 Sr (2 at 3.37 and 1 at 3.60 Å)"}, "lowest_mixture_of_other_formulas": [{"formula": "SrCu2Al5", "space_group": "Immm", "share_of_atoms": 0.5, "formation_energy_eV_per_atom": -0.324, "structure_is_from": "Alexandria"}, {"formula": "Ni2Al3", "space_group": "P-3m1", "share_of_atoms": 0.312, "formation_energy_eV_per_atom": -0.64, "structure_is_from": "the Materials Project"}, {"formula": "SrAl2", "space_group": "Imma", "share_of_atoms": 0.188, "formation_energy_eV_per_atom": -0.3, "structure_is_from": "the Materials Project"}], "energy_above_that_mixture_meV_per_atom": -5}, "structure": {"cell": {"a": 4.007, "b": 7.172, "c": 9.779}, "sites": [["Sr", "2a", 0, 0, 0], ["Ni", "2b", 0, 0.5, 0.2339], ["Cu", "2b", 0, 0.5, 0.7596], ["Al", "2b", 0, 0.5, 1.0007], ["Al", "4d", 0, 0.1826, 0.6609], ["Al", "4d", 0, 0.1915, 0.3406]], "relaxed_in": "r²SCAN", "before_relaxation": {"source": "a calculated one from the Open Quantum Materials Database", "space_group": "Imm2", "cell": {"a": 4.015, "b": 7.201, "c": 9.793}, "sites": [["Sr", "2a", 0, 0, 0], ["Ni", "2b", 0, 0.5, 0.2345], ["Cu", "2b", 0, 0.5, 0.7577], ["Al", "2b", 0, 0.5, 0.9999], ["Al", "4d", 0, 0.1831, 0.6594], ["Al", "4d", 0, 0.1923, 0.3426]]}}, "notes_on_the_results": {"notes": ["The formation energy is relative to fcc Sr (ferromagnetic in r²SCAN, unlike the real metal; the moments lower that metal by about 8 meV per Sr atom), ferromagnetic fcc Ni, fcc Cu and fcc Al.", "No lower state came from starting with parallel or opposed spins."]}, "run_times": {"relaxation_and_ground_state": ["The learned potential PET-OMat, first guess at the structure, which DFT may not use (8 atoms): 8 s on 4 vCPUs (AMD EPYC).", "r²SCAN single point, 7 runs (8 atoms): from 11 s (288 k-points, light settings) to 24 s (640 k-points) on 4 vCPUs (AMD EPYC), summing to 2.0 min.", "r²SCAN single point, 4 runs (16 atoms, spin-polarised, light settings): from 16 s (144 k-points) to 33 s (160 k-points) on 16 vCPUs, summing to 89 s.", "r²SCAN relaxation (8 atoms, 288 k-points, 5 steps): 9 s on 16 vCPUs (AMD EPYC).", "r²SCAN single point with band energies (8 atoms, 320 k-points, bands at 244 k-points): 9 s on 16 vCPUs (AMD EPYC).", "Together these used 37 vCPU-minutes."]}}